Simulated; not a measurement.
{"formula": "HgCd5O6", "space_group": "C2/m", "property": "effective masses", "method": {"name": "HSE06 with spin–orbit coupling and without phonons, as the bare bands' conductivity masses, averaged over each edge's carriers at 300 K", "program": "dft"}, "notes": ["Coordinates of k are in the reciprocal axes of the conventional cell."], "caution": "Some of these results are doubtful; see the notes after them.", "structure": {"cell": {"a": 5.806, "b": 10.029, "c": 5.804, "beta": 109.77}, "sites": [["Hg", "2a", 0, 0, 0], ["Cd", "2d", 0, 0.5, 0.5], ["Cd", "4g", 0, 0.3333, 0], ["Cd", "4h", 0, 0.1654, 0.5], ["O", "4i", 0.2579, 0, 0.7418], ["O", "8j", 0.2459, 0.3292, 0.7474]], "relaxed_in": "r²SCAN", "starting_structure": "a calculated one from the Alexandria database"}, "values": {"electron_mass_mₑ": 0.15, "electron_mass_in_the_lightest_direction_mₑ": 0.15, "electron_mass_in_the_heaviest_direction_mₑ": 0.16, "electron_density_of_states_mass_mₑ": 0.15, "effective_density_of_conduction_states_at_300_K_per_cm3": 1.5e+18, "hole_mass_mₑ": 1.2, "hole_mass_in_the_lightest_direction_mₑ": 0.62, "hole_mass_in_the_heaviest_direction_mₑ": 6.2, "hole_density_of_states_mass_mₑ": 2.2, "effective_density_of_valence_states_at_300_K_per_cm3": 8e+19}, "ground_state": {"method": "r²SCAN", "program": "dft", "energy_above_hull_meV_per_atom": 39, "magnetic_order": "none"}, "notes_on_the_results": {"notes": ["Electrons at 300 K, from the DFT code's levels in HSE06, with spin–orbit coupling. The sums are on a k-mesh of 70,400 points, which is filled where there are carriers. HSE06's levels were found at 125 distinct points, and give a gap of 0.24 eV. The electrons lie in one valley at Γ.", "Over all their valleys, the conductivity mass is 0.15 mₑ at 33° from the normal to the bc plane, 0.15 along b and 0.16 at 33° from c, with a harmonic mean of 0.15. The density-of-states mass is 0.15 mₑ, and so the complexity factor is 1.0, which is that mass over the conductivity mass's harmonic mean in all three directions, both unrounded, to the power 3/2. Among the calculated states within 0.1 eV of the edge, the next band lies at least 5.07 eV higher at the same wavevector.", "By our limits, HSE06 was made self-consistent on a thinned k-mesh here. In our tests such a mesh left light masses up to 7% off where the direct gap was under 0.8 eV.", "The least direct gap is only 0.30 eV. Light masses often go nearly as that gap, and then share HSE06's error in it. Their mean at 300 K can be well above the mass at the edge itself.", "Holes at 300 K, from the DFT code's levels in HSE06, with spin–orbit coupling. The sums are on a k-mesh of 9,680 points, which is filled where there are carriers. HSE06's levels were found at 2,337 distinct points, and give a gap of 0.24 eV. Of the holes, 93% lie in one valley at the zone-boundary point k = (0, 1, 0) and 7% in one valley at Γ, 0.06 eV further from the gap.", "Over all their valleys, the conductivity mass is 0.62 mₑ at 33° from the normal to the ab plane, 1.28 along b and 6.18 at 33° from a, with a harmonic mean of 1.17. The density-of-states mass is 2.16 mₑ, and so the complexity factor is 2.5, which is that mass over the conductivity mass's harmonic mean in all three directions, both unrounded, to the power 3/2. Among the calculated states within 0.1 eV of the edge and the valleys within 0.2 eV, the next band lies at least 0.06 eV lower at the same wavevector.", "HSE06 can misplace one valley against another by 0.1 eV. The assured values, the least that are left with any one moved that far, though none beyond 0.2 eV is moved towards the edge, are 2.06 mₑ for the density-of-states mass and 2.3 for the complexity factor. With such a move either way, of the farther valleys too, or with none, the conductivity mass is estimated at 0.61 to 0.72 mₑ in whichever direction is then lightest, and 5.39 to 6.39 in the heaviest.", "The remaining notes are on the crystal's structure and ground state.", "The ground state's bands, in r²SCAN, touch or overlap only slightly, and that functional can close a real gap."], "on_the_method": {"known_error": "We have no test on so narrow a gap, and in our tests on 15 crystals without moments and with gaps over 1 eV, HSE06's electron masses were typically 10% from the measured ones, while holes' are less sure."}}, "run_times": {"this_property": ["HSE06 single point with band energies, 4 runs (12 atoms, 96 k-points): from 28 s (bands at 7 k-points) to 70 s (bands at 5 k-points) on 16 vCPUs, summing to 2.9 min.", "r²SCAN single point with band energies, 4 runs (12 atoms, 36 k-points, bands at 49 k-points): 10 to 11 s each on 4 vCPUs (AMD EPYC), summing to 42 s.", "HSE06+SOC single point with band energies, 319 runs (12 atoms, 36 k-points): from 98 s (bands at 6 k-points) to 5.5 min (bands at 8 k-points) on 16 vCPUs, summing to 14 h.", "Together these used 221 vCPU-hours."]}}